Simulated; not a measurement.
{"material": "Sr(111) on W-ended WC(0001) (tungsten carbide structure)", "family": "metal films on conducting carbides and nitrides", "design": {"metal": "Sr(111)", "substrate": "WC(0001):W"}, "interface": "Sr(111) on W-ended WC(0001) (tungsten carbide structure)", "metal_structure": "fcc", "model": "A clean film on a clean face, at 0 K. It is strained to a common cell with at least six of its atoms to a layer, and never to a smaller one or a multiple of that, even where the two lattices match, so it usually meets the face at many different sites. The work of adhesion is the work to part them, or twice the metal's surface energy if that is less. The contact angle follows from it by the Young–Dupré equation.", "method": "r²SCAN+rVV10 with PAW at 450 eV, in the DFT code. The learned potential PET-MAD searched for the face's reconstruction and the film's placing, and DFT relaxed the lowest that it found, with the ceramic's lower half held and the film's outer layers rigid. There is no dipole correction. Each material's crystal and surface energy, and an insulator's band edges, were calculated once beforehand, and aren't among this design's timed runs.", "check_against_measurements": {"summary": "The work of adhesion was compared with published wetting, mostly read at second hand (Samsonov 1980, Xiao 1996, Nicholas 1998, Frage 2002, and others). Nearly all is of liquid drops, whose works were divided by 0.78, the median ratio of the liquids' measured tensions to the calculated surface energies. Only six pairs on these crystals were scored, too few for a verdict. Changes between Ag, Cu, Co and Ni on TiN were 0.89 J/m² off, against 1.68 for predicting none. The one change of substrate was 2.7 J/m² off, against a single doubtful angle for Co on ZrN, so the least change is supported only for a change of metal. On TiN and TiC, Ag, Cu, Co and Sn came out 0.5 to 1.2 J/m² too high. Pairs that reacted in the laboratory or were disputed were left out, though some are allowed here, such as Co on TiC. The angle was not scored, and the height is unchecked. Those six are all on the rock salt structure. Two that were found later, Cu on Mo₂C and Ag on Ti₂SnC, were missed by 0.1 and 0.2 J/m². The second was calculated to wet fully, so its value is just twice silver's surface energy. The other structures are unchecked, as are films of Sb, Bi and compounds.", "properties": {"work of adhesion": {"bar": "missed, with an error in a change of 1.30 J/m² where at most 0.45 was allowed, on 4 independent changes where 8 were needed", "least_change_taken_as_resolved": "1.5 J/m²"}}}, "work_of_adhesion_J_per_m2": 0.86, "work_to_part_J_per_m2": 1.97, "work_to_part_before_sides_relax_J_per_m2": 1.99, "work_to_part_by_PET_MAD_J_per_m2": 1.83, "contact_angle_degrees": 0, "metal_surface_energy_J_per_m2": 0.43, "ceramic_surface_energy_mean_of_both_faces_J_per_m2": 5.39, "first_layer_above_highest_ceramic_atom_angstrom": 3.0, "first_layer_to_nearest_ceramic_atom": {"Sr–W": {"least_angstrom": 3.09, "mean_angstrom": 3.24}, "Sr–C": {"least_angstrom": 4.4, "mean_angstrom": 4.5}}, "area_angstrom2": 117.1, "film_principal_strains": [0.0246, 0.0246], "angle_as_laid_between_film_shortest_in_plane_bond_and_face_shortest_repeat_degrees": 19.1, "k_mesh": [3, 3, 1], "structure_relaxed_by_PET_MAD": {"cell_angstrom": [[11.627, 0.0, 0.0], [5.813, 10.069, 0.0], [0.0, 0.0, 31.324]], "elements": ["W", "W", "W", "W", "W", "W", "W", "W", "W", "W", "W", "W", "W", "W", "W", "W", "C", "C", "C", "C", "C", "C", "C", "C", "C", "C", "C", "C", "C", "C", "C", "C", "W", "W", "W", "W", "W", "W", "W", "W", "W", "W", "W", "W", "W", "W", "W", "W", "C", "C", "C", "C", "C", "C", "C", "C", "C", "C", "C", "C", "C", "C", "C", "C", "W", "W", "W", "W", "W", "W", "W", "W", "W", "W", "W", "W", "W", "W", "W", "W", "C", "C", "C", "C", "C", "C", "C", "C", "C", "C", "C", "C", "C", "C", "C", "C", "Sr", "Sr", "Sr", "Sr", "Sr", "Sr", "Sr", "Sr", "Sr", "Sr", "Sr", "Sr", "Sr", "Sr", "Sr", "Sr", "Sr", "Sr", "Sr", "Sr", "Sr", "Sr", "Sr", "Sr", "Sr", "Sr", "Sr", "Sr"], "positions_angstrom": [[11.647, 0.019, 12.267], [13.106, 2.511, 12.282], [14.505, 5.042, 12.292], [15.976, 7.528, 12.3], [2.899, -0.012, 12.236], [4.38, 2.512, 12.296], [5.848, 5.039, 12.285], [7.254, 7.569, 12.29], [5.818, 0.003, 12.296], [7.261, 2.518, 12.23], [8.727, 5.0, 12.276], [10.177, 7.572, 12.298], [8.715, -0.016, 12.298], [10.175, 2.502, 12.29], [11.614, 5.05, 12.291], [13.08, 7.553, 12.218], [5.805, 8.39, 10.904], [1.452, 0.847, 10.882], [2.915, 3.358, 10.9], [4.359, 5.866, 10.908], [8.718, 8.378, 10.889], [4.369, 0.844, 10.895], [5.803, 3.365, 10.889], [7.276, 5.877, 10.901], [11.613, 8.399, 10.888], [7.27, 0.824, 10.892], [8.731, 3.352, 10.886], [10.17, 5.881, 10.901], [14.547, 8.394, 10.889], [10.168, 0.834, 10.898], [11.63, 3.357, 10.909], [13.074, 5.862, 10.887], [-0.002, -0.001, 9.472], [1.454, 2.521, 9.472], [2.908, 5.033, 9.474], [4.362, 7.55, 9.475], [2.908, 0.0, 9.467], [4.36, 2.519, 9.472], [5.813, 5.037, 9.474], [7.265, 7.551, 9.473], [5.813, 0.0, 9.47], [7.267, 2.516, 9.467], [8.721, 5.036, 9.473], [10.171, 7.551, 9.471], [8.722, -0.002, 9.472], [10.177, 2.516, 9.473], [11.624, 5.032, 9.474], [13.079, 7.552, 9.466], [5.813, 8.391, 8.089], [1.453, 0.839, 8.089], [2.907, 3.356, 8.089], [4.36, 5.874, 8.089], [8.72, 8.391, 8.089], [4.36, 0.839, 8.089], [5.813, 3.356, 8.089], [7.267, 5.874, 8.089], [11.627, 8.391, 8.089], [7.267, 0.839, 8.089], [8.72, 3.356, 8.089], [10.173, 5.874, 8.089], [14.534, 8.391, 8.089], [10.173, 0.839, 8.089], [11.627, 3.356, 8.089], [13.08, 5.874, 8.089], [11.624, 0.001, 6.59], [13.077, 2.518, 6.59], [14.53, 5.036, 6.59], [15.984, 7.553, 6.59], [2.904, 0.001, 6.59], [4.357, 2.518, 6.59], [5.81, 5.036, 6.59], [7.264, 7.553, 6.59], [5.81, 0.001, 6.59], [7.264, 2.518, 6.59], [8.717, 5.036, 6.59], [10.17, 7.553, 6.59], [8.717, 0.001, 6.59], [10.17, 2.518, 6.59], [11.624, 5.036, 6.59], [13.077, 7.553, 6.59], [5.807, 8.392, 5.5], [1.447, 0.84, 5.5], [2.9, 3.357, 5.5], [4.353, 5.874, 5.5], [8.714, 8.392, 5.5], [4.353, 0.84, 5.5], [5.807, 3.357, 5.5], [7.26, 5.874, 5.5], [11.62, 8.392, 5.5], [7.26, 0.84, 5.5], [8.714, 3.357, 5.5], [10.167, 5.874, 5.5], [14.527, 8.392, 5.5], [10.167, 0.84, 5.5], [11.62, 3.357, 5.5], [13.074, 5.874, 5.5], [16.807, 9.14, 15.211], [12.786, 7.692, 15.119], [20.172, 6.315, 15.181], [16.014, 4.754, 15.209], [17.648, 13.448, 15.198], [25.104, 12.06, 15.152], [20.994, 10.5, 15.154], [19.332, 8.676, 18.863], [15.176, 7.229, 18.854], [11.032, 5.797, 18.846], [18.5, 4.36, 18.857], [20.161, 12.971, 18.844], [16.008, 11.55, 18.845], [23.499, 10.102, 18.833], [21.816, 8.194, 22.322], [17.664, 6.755, 22.322], [13.511, 5.317, 22.322], [9.359, 3.878, 22.322], [22.647, 12.509, 22.322], [18.494, 11.07, 22.322], [14.342, 9.632, 22.322], [16.833, 9.153, 25.824], [12.681, 7.714, 25.824], [20.155, 6.276, 25.824], [16.003, 4.837, 25.824], [17.664, 13.468, 25.824], [25.138, 12.03, 25.824], [20.986, 10.591, 25.824]]}, "structure_relaxed_by_DFT": {"cell_angstrom": [[11.627, 0.0, 0.0], [5.813, 10.069, 0.0], [0.0, 0.0, 31.324]], "elements": ["W", "W", "W", "W", "W", "W", "W", "W", "W", "W", "W", "W", "W", "W", "W", "W", "C", "C", "C", "C", "C", "C", "C", "C", "C", "C", "C", "C", "C", "C", "C", "C", "W", "W", "W", "W", "W", "W", "W", "W", "W", "W", "W", "W", "W", "W", "W", "W", "C", "C", "C", "C", "C", "C", "C", "C", "C", "C", "C", "C", "C", "C", "C", "C", "W", "W", "W", "W", "W", "W", "W", "W", "W", "W", "W", "W", "W", "W", "W", "W", "C", "C", "C", "C", "C", "C", "C", "C", "C", "C", "C", "C", "C", "C", "C", "C", "Sr", "Sr", "Sr", "Sr", "Sr", "Sr", "Sr", "Sr", "Sr", "Sr", "Sr", "Sr", "Sr", "Sr", "Sr", "Sr", "Sr", "Sr", "Sr", "Sr", "Sr", "Sr", "Sr", "Sr", "Sr", "Sr", "Sr", "Sr"], "positions_angstrom": [[11.635, 0.014, 12.257], [13.088, 2.517, 12.273], [14.515, 5.039, 12.274], [15.99, 7.537, 12.281], [2.908, -0.012, 12.246], [4.362, 2.512, 12.291], [5.829, 5.051, 12.269], [7.248, 7.559, 12.281], [5.813, 0.002, 12.285], [7.25, 2.52, 12.242], [8.725, 5.013, 12.264], [10.182, 7.56, 12.291], [8.715, -0.003, 12.296], [10.172, 2.515, 12.284], [11.617, 5.04, 12.276], [13.086, 7.555, 12.236], [5.808, 8.392, 10.919], [1.455, 0.845, 10.908], [2.912, 3.357, 10.922], [4.357, 5.869, 10.922], [8.72, 8.376, 10.92], [4.365, 0.842, 10.921], [5.8, 3.363, 10.916], [7.274, 5.879, 10.918], [11.619, 8.397, 10.917], [7.268, 0.83, 10.921], [8.725, 3.35, 10.912], [10.17, 5.88, 10.922], [14.545, 8.398, 10.918], [10.165, 0.838, 10.923], [11.626, 3.356, 10.927], [13.075, 5.866, 10.91], [-0.002, -0.0, 9.462], [1.453, 2.519, 9.465], [2.907, 5.034, 9.465], [4.36, 7.553, 9.466], [2.908, 0.0, 9.462], [4.359, 2.519, 9.466], [5.811, 5.035, 9.464], [7.267, 7.551, 9.465], [5.813, 0.0, 9.465], [7.266, 2.516, 9.461], [8.72, 5.036, 9.463], [10.172, 7.551, 9.466], [8.72, 0.0, 9.467], [10.173, 2.517, 9.466], [11.626, 5.034, 9.465], [13.079, 7.553, 9.46], [5.813, 8.391, 8.089], [1.453, 0.839, 8.089], [2.907, 3.356, 8.089], [4.36, 5.874, 8.089], [8.72, 8.391, 8.089], [4.36, 0.839, 8.089], [5.813, 3.356, 8.089], [7.267, 5.874, 8.089], [11.627, 8.391, 8.089], [7.267, 0.839, 8.089], [8.72, 3.356, 8.089], [10.173, 5.874, 8.089], [14.534, 8.391, 8.089], [10.173, 0.839, 8.089], [11.627, 3.356, 8.089], [13.08, 5.874, 8.089], [11.624, 0.001, 6.59], [13.077, 2.518, 6.59], [14.53, 5.036, 6.59], [15.984, 7.553, 6.59], [2.904, 0.001, 6.59], [4.357, 2.518, 6.59], [5.81, 5.036, 6.59], [7.264, 7.553, 6.59], [5.81, 0.001, 6.59], [7.264, 2.518, 6.59], [8.717, 5.036, 6.59], [10.17, 7.553, 6.59], [8.717, 0.001, 6.59], [10.17, 2.518, 6.59], [11.624, 5.036, 6.59], [13.077, 7.553, 6.59], [5.807, 8.392, 5.5], [1.447, 0.84, 5.5], [2.9, 3.357, 5.5], [4.353, 5.874, 5.5], [8.714, 8.392, 5.5], [4.353, 0.84, 5.5], [5.807, 3.357, 5.5], [7.26, 5.874, 5.5], [11.62, 8.392, 5.5], [7.26, 0.84, 5.5], [8.714, 3.357, 5.5], [10.167, 5.874, 5.5], [14.527, 8.392, 5.5], [10.167, 0.84, 5.5], [11.62, 3.357, 5.5], [13.074, 5.874, 5.5], [16.802, 9.17, 15.294], [12.7, 7.732, 15.295], [20.163, 6.327, 15.273], [16.013, 4.793, 15.284], [17.674, 13.49, 15.316], [25.161, 12.063, 15.298], [20.96, 10.598, 15.306], [19.322, 8.682, 18.872], [15.169, 7.228, 18.858], [11.019, 5.81, 18.857], [18.504, 4.363, 18.869], [20.159, 12.988, 18.867], [16.003, 11.548, 18.863], [23.482, 10.117, 18.842], [21.818, 8.191, 22.359], [17.665, 6.753, 22.359], [13.513, 5.314, 22.359], [9.36, 3.876, 22.359], [22.648, 12.507, 22.359], [18.496, 11.068, 22.359], [14.343, 9.63, 22.359], [16.835, 9.15, 25.861], [12.682, 7.712, 25.861], [20.157, 6.274, 25.861], [16.004, 4.835, 25.861], [17.665, 13.466, 25.861], [25.14, 12.027, 25.861], [20.987, 10.589, 25.861]]}, "work_of_adhesion_is_capped": "The calculated work to part is larger than the metal's own work of cohesion, so the work of adhesion is the latter. The work to part is the interface's, and a margin of under about 0.1 J/m² doesn't settle which would break first.", "run_times": ["search of a film's placings with PET-MAD (124 atoms): 114 s on 16 vCPUs (Intel Xeon).", "r²SCAN+rVV10 relaxation of a slab, 5 runs (28 to 124 atoms): 19 to 372 s each on 16 vCPUs (AMD EPYC, Intel Xeon)."]}